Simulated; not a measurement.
{"formula": "AgAuCl4", "space_group": "C2/c", "property": "point defect", "of": {"defect": "interstitial Ag"}, "method": {"name": "DD-RSH-CAM supercell at one k-point, with the atoms held where r²SCAN+rVV10 left them after a search in PBEsol, and corrected for its size", "program": "VASP 6.6.1, with our DFT code for the band gap and the permittivities, and pydefect 0.10.1 for the correction"}, "notes": ["Charges from +3 to −1 were calculated, in a supercell of 60 atoms whose images lie 11.8 Å apart. There, at one mean-value k-point, away from Γ, VASP relaxed twelve defect structures with PBEsol, and then, with r²SCAN+rVV10, the best at each charge that the defect held. A relaxation stops, often at its first step in the second functional, once it is predicted to gain under 4 meV more in the first or 8 meV in the second, and that gain is counted. One that runs out of steps may have up to 50 meV left. The size correction (after Kumagai and Oba) uses a static permittivity of 5.8 to 8.4 by axis.", "Where Ag has a partly filled d or f shell, its levels are less sure, since its structures and spins come from semilocal functionals, and a hybrid too can misplace such a shell.", "Each charge's spin was chosen at a k-point that splits degenerate levels, and in PBEsol unless another came close there, so a higher one may be the true one. Only its likeliest places were calculated, so a lower one may have been missed. Only the nearest neighbours are listed, so longer bonds may be left out.", "The remaining notes are on the crystal's structure and ground state.", "r²SCAN+rVV10 puts Cu's and Ag's filled d levels too high, so such a compound's gap is typically 1 to 2 eV too narrow, and can close."], "structure": {"cell": {"a": 12.405, "b": 4.024, "c": 13.041, "beta": 117.84}, "sites": [["Ag", "4e", 0, 0.4836, 0.25], ["Au", "4a", 0, 0, 0], ["Cl", "8f", 0.1206, 0.016, 0.4087], ["Cl", "8f", 0.1404, 0.3197, 0.6502]], "relaxed_in": "r²SCAN+rVV10", "starting_structure": "a measured one from the Crystallography Open Database"}, "values": {"host_band_gap_eV": 2.89, "stable_charges": [1, 0], "further_charges_may_be_stable": true, "transition_levels": [{"charges": "+1/0", "above_valence_band_eV": 2.11, "below_conduction_band_eV": 0.79}]}, "ground_state": {"method": "r²SCAN+rVV10", "program": "our DFT code", "energy_above_hull_meV_per_atom": 0, "magnetic_order": "none"}, "notes_on_the_results": {"notes": ["VASP then ran DD-RSH-CAM on three of the defect's structures and on the perfect cell, with the atoms held. Those are the states that were stable in r²SCAN or might become so, with any other spin that lay lowest in PBEsol but that neither of the two could hold, and the hybrid hasn't tested any other charge. The valence-band top is the perfect cell's highest level, moved by r²SCAN's step from its k-point to the true top, and the gap of 2.9 eV is DD-RSH-CAM's by our DFT code. These values leave out spin–orbit coupling, which widens the ground state's gap by 0.03 eV. DD-RSH-CAM's share of exact exchange falls from 100% at short range to 21% at long range, which is the inverse of the crystal's electronic permittivity, and is half way between at 0.4 Å. Where a band edge is made of d levels whose shell isn't full, DD-RSH-CAM's gap can be far too wide: by 1 to 3 eV in the monoxides from MnO to NiO (Liu et al., 2020, J. Phys.: Condens. Matter 32, 015502). In our tests it is 0.7 eV too wide in TiO₂, whose shell is empty, and in LiCoO₂, whose cobalt has no moment, it is 6.5 eV where HSE06 gives 4.2.", "As the Fermi level rises through the gap, the defect's charge goes from +1 to 0. (+1/0) lies 2.11 eV above the valence-band top and 0.79 eV below the conduction-band bottom. No negative state was found to be stable in the gap (but no starting structure put a second electron into the first one's distortion).", "Counting from the valence-band top, the study from r²SCAN+rVV10's energies, in HSE06's gap of 1.8 eV, has (+1/0) at 1.09 eV. That puts (+1/0) 0.68 eV below HSE06's conduction-band bottom. That study's energy at a charge of 0 isn't plain r²SCAN's, whose self-interaction tends to spread a carrier. The trapped electron's energy is taken from its orbital, as calculated in the same structure without that carrier. Not all of that study's levels are settled.", "At a charge of +1, it has 4 Cl at 2.49 to 2.78 Å and 1 Ag at 2.97 Å, and one Ag atom has moved 1.2 Å away from it. At a charge of 0, with one unpaired electron and 50% of the atoms' spin on one Au, it has 5 Cl at 2.54 to 2.94 Å and 1 Ag at 3.05 Å, and one Ag atom has moved 1.1 Å away from it.", "With self-interaction taken out, the study in r²SCAN traps an electron 0.68 eV from the conduction-band bottom, at a charge of 0. Methods can differ by half an eV or more on such a carrier, even on one structure."], "on_the_method": {"known_error": "This sort of defect wasn't checked systematically, but donors' levels deeper than 0.1 eV were 0.4 eV from measured ones on average, and anion vacancies' 0.2 eV."}}, "run_times": {"this_property": ["Our DFT code, r²SCAN DFPT permittivity and Born charges with their ground state (12 atoms, 162 k-points, further k-points of its own for the field's response): 59 s on 16 vCPUs (AMD EPYC).", "Our DFT code, RPA@r²SCAN dielectric matrix at one q-point with its ground state (12 atoms, 3 k-points, 1,201 empty bands, 150 eV screening cutoff): 24 s on 16 vCPUs (Intel Xeon).", "Our DFT code, DD-RSH-CAM single point (12 atoms, 64 k-points): 3.2 min on 16 vCPUs (Intel Xeon).", "Our DFT code, DD-RSH-CAM's screened stand-in single point with band energies (12 atoms, 64 k-points, bands at 1 k-point): 3.1 min on 16 vCPUs (Intel Xeon).", "Our DFT code, r²SCAN single point, 2 runs (12 atoms): 18 s (36 k-points) and 40 s (162 k-points) on 4 vCPUs (AMD EPYC).", "Our DFT code, r²SCAN single point with band energies (12 atoms, 108 k-points, bands at 146 k-points): 13 s on 16 vCPUs (AMD EPYC).", "Our DFT code, r²SCAN single point with band energies (12 atoms, 108 k-points, bands at 5 k-points): 27 s on 4 vCPUs (AMD EPYC).", "Our DFT code, HSE06 single point with band energies (12 atoms, 64 k-points, bands at 1 k-point): 3.6 min on 16 vCPUs (Intel Xeon).", "Our DFT code, r²SCAN single point with band energies (12 atoms, 100 k-points, bands at 4 k-points): 12 s on 4 vCPUs (Intel Xeon).", "Our DFT code, r²SCAN DFPT Γ-point phonons, permittivity and Born charges with their ground state (12 atoms, 162 k-points, further k-points of its own for the field's response): 90 s on 16 vCPUs (Intel Xeon).", "pydefect, finite-size charge corrections, 20 runs: 2 to 3 s each on 4 vCPUs, summing to 55 s.", "Its runs, timed or not, include those on the perfect crystal, and the semilocal search for the defect's structures."]}}